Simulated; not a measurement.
{"formula": "La2RhAu3Zn4", "space_group": "P-4m2", "property": "Bader charges", "method": {"name": "r²SCAN, with Bader's analysis of the density", "program": "our DFT code", "known_error": "In our tests on over 100 crystals, our DFT code's and VASP's mean charges of an element differed by 0.01 e in the median, and by about 0.3 e at most, in perchlorates, where our DFT code's match a calculation with all the electrons."}, "notes": ["Sites are numbered by element in the order of the structure's list, and are given only where an element's atoms differ by 0.05 e or more.", "A Bader charge is not an oxidation state: in a salt it's usually smaller, and in an alloy it also counts how the atoms share the space.", "Our own script averages the atoms' charges, and gives any maximum of the density on a bond between two like atoms of a non-metal or metalloid to those atoms.", "Electrons between the atoms, as in an electride, count as an atom's unless the density has a maximum there.", "The values leave out spin–orbit coupling."], "values": {"mean_charges_e": {"La": 1.65, "Rh": -0.66, "Au": -1.15, "Zn": 0.2}, "charges_of_unlike_sites_e": {"Au1": -0.92, "Au2": -1.26, "Zn1": 0.25, "Zn2": 0.25, "Zn3": 0.15}, "mean_basin_volumes_Å3": {"La": 22.2, "Rh": 20.7, "Au": 25.4, "Zn": 14.7}}, "structure": {"cell": {"a": 4.279, "c": 10.925}, "sites": [["La", "2g", 0, 0.5, 0.2407], ["Rh", "1a", 0, 0, 0], ["Au", "1b", 0.5, 0.5, 0], ["Au", "2g", 0, 0.5, 0.6387], ["Zn", "1c", 0.5, 0.5, 0.5], ["Zn", "1d", 0, 0, 0.5], ["Zn", "2g", 0, 0.5, 0.874]], "relaxed_in": "r²SCAN", "starting_structure": "a calculated one from the Alexandria database"}, "ground_state": {"method": "r²SCAN", "program": "our DFT code", "energy_above_hull_meV_per_atom": 50, "magnetic_order": "none"}, "run_times": {"this_property": ["Our DFT code, r²SCAN single point with Bader charges (10 atoms, 432 k-points): 43 s on 4 vCPUs (AMD EPYC)."]}}